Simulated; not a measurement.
{"formula": "Ta8NbMo2", "space_group": "C2/m", "property": "optical response and colour of a metal", "method": {"name": "r²SCAN", "program": "dft", "known_error": "In our tests on 21 metals, its reflectance near 633 nm missed the measured one by 4 percentage points in the median, but by 19 to 28 in copper, TiN and AuAl₂, and in an earlier test by 38 in VN."}, "notes": ["The spectrum is that of independent particles, without local fields or spin–orbit coupling. The free electrons' damping isn't calculated, but taken as 0.1 eV. The transitions between bands are smeared by 0.1 eV, and their lifetimes, which would smooth peaks and dips, are left out.", "A reflectance is a flat surface's at normal incidence, and the colour is that of its mirror reflection in daylight. They and ε are means over polarisations. The film is free-standing and has that mean ε, and the sunlight is AM1.5G. The sphere is far smaller than the wavelength, and a value for a range is a mean over photon energy.", "The lowest plasmon is taken as the first energy at which ε₁ rises through zero with an ε₂ under 2, or under 5 if that zero is sharp. The strongest peak of energy loss can lie far higher. Over 8 eV ε₁ often grazes zero, so the plasmon can be many eV wide, and another zero could have counted. Its energy hasn't been tested against measurement."], "structure": {"cell": {"a": 13.45, "b": 4.651, "c": 7.077, "beta": 119.37}, "sites": [["Ta", "4i", 0.0953, 0, 0.4571], ["Ta", "4i", 0.1819, 0, 0.9224], ["Ta", "4i", 0.3599, 0, 0.8067], ["Ta", "4i", 0.4495, 0, 0.2727], ["Nb", "2a", 0, 0, 0], ["Mo", "4i", 0.2746, 0, 0.3638]], "relaxed_in": "r²SCAN", "starting_structure": "a calculated one from the Alexandria database"}, "values": {"unscreened_plasma_energy_of_free_electrons_eV": 5.66, "least_unscreened_plasma_energy_over_polarisations_eV": 5.24, "polarisation_of_plasmon_and_onset": "in the direction in which the crystal conducts best", "lowest_plasmon_eV": 22.65, "interband_onset_eV": null, "reflectance_percent": {"450 nm": 49, "550 nm": 50, "633 nm": 52, "650 nm": 52}, "permittivity_at_633_nm": {"ε1": -0.97, "ε2": 17}, "interband_ε2": {"0.5 eV": 109, "0.75 eV": 59, "1 eV": 27, "1.25 eV": 18, "1.5 eV": 15, "2 eV": 17, "3 eV": 18, "5 eV": 17}, "plasmonic_quality_−ε1/ε2_at_633_nm": 0.06, "colour_CIELAB": {"L*": 76, "a*": 1, "b*": 1, "C*": 2}, "sunlight_absorbed_by_an_opaque_piece_percent": 34, "daylight_through_a_10_nm_film_percent": 26, "width_of_hyperbolic_range_eV": 0.0, "absorption_of_a_small_sphere_in_water_um2_per_um3": {"400 to 700 nm": 14, "700 to 1350 nm": 5.0}, "mean_interband_ε2_from_800_to_2500_nm": 39}, "ground_state": {"method": "r²SCAN", "program": "dft", "energy_above_hull_meV_per_atom": 11, "magnetic_order": "none"}, "notes_on_the_results": {"notes": ["The free electrons' plasma energy is 5.66 eV (6.0 at 58° from a, 5.7 along b and 5.2 at 29° from c). The plasmon is given for light polarised in the direction in which the crystal conducts best. That polarisation's ε₁ first rises through zero at 2.05 eV, but with an ε₂ of 18 that is too damped to count as a plasmon. The lowest zero that is sharp, or has little loss, is the plasmon at 22.65 eV.", "Up to 8 eV, the mean ε₂ of the transitions between bands has local peaks of 18 at 3.0 eV and 18 at 5.4 eV. For light polarised in the direction in which the crystal conducts best, the ε₂ of the transitions between bands is already over 1 at 0.3 eV, the lowest energy that is looked at, so no onset is given. A clear window, in which it stays under 1 just above the plasmon, is looked for only where the plasmon lies under 5 eV.", "At 633 nm, depending on the polarisation, the reflectance runs from 50 to 53%, a contrast of 4 points by the unrounded values.", "The absorption of a small sphere of it in water has no strong, clear peak between 0.5 and 5 eV, but rises to 30 μm² per μm³ by 5 eV. The sphere's plasmon needs ε₁ near −3.5 and a small ε₂.", "From 3.67 eV to 3.92 eV, ε₁ is negative for one polarisation and positive for another, and that is the widest of several such stretches. But to count as hyperbolic it has to be larger in size than ε₂ in both, and no such range is 0.05 eV wide. Within that stretch it comes nearest at 3.84 eV, where ε is −0.08 + 16i at 27° from c and 0.76 + 15i along b."]}, "run_times": {"this_property": ["r²SCAN single point with independent-particle optics (11 atoms, 300 k-points, 150-point k-mesh for the optics, 186 bands, k·p interpolation between the k-points): 51 s on 16 vCPUs (AMD EPYC)."]}}